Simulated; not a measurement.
{"formula": "Sc3Zn", "space_group": "Immm", "property": "optical response and colour of a metal", "method": {"name": "r²SCAN", "program": "dft", "known_error": "In our tests on 21 metals, its reflectance near 633 nm missed the measured one by 4 percentage points in the median, but by 19 to 28 in copper, TiN and AuAl₂, and in an earlier test by 38 in VN."}, "notes": ["The spectrum is that of independent particles, without local fields or spin–orbit coupling. The free electrons' damping isn't calculated, but taken as 0.1 eV. The transitions between bands are smeared by 0.1 eV, and their lifetimes, which would smooth peaks and dips, are left out.", "A reflectance is a flat surface's at normal incidence, and the colour is that of its mirror reflection in daylight. They and ε are means over polarisations. The film is free-standing and has that mean ε, and the sunlight is AM1.5G. The sphere is far smaller than the wavelength, and a value for a range is a mean over photon energy. The dip is the lowest clear local minimum from 390 to 750 nm, and its place is only rough.", "The lowest plasmon is taken as the first energy at which ε₁ rises through zero with an ε₂ under 2, or under 5 if that zero is sharp. The strongest peak of energy loss can lie far higher. Over 8 eV ε₁ often grazes zero, so the plasmon can be many eV wide, and another zero could have counted. Its energy hasn't been tested against measurement."], "values": {"unscreened_plasma_energy_of_free_electrons_eV": 2.88, "least_unscreened_plasma_energy_over_polarisations_eV": 2.36, "polarisation_of_plasmon_and_onset": "along a", "lowest_plasmon_eV": 13.08, "interband_onset_eV": null, "reflectance_percent": {"450 nm": 48, "550 nm": 51, "633 nm": 50, "650 nm": 52}, "permittivity_at_633_nm": {"ε1": -0.58, "ε2": 16}, "dip_in_reflectance": {"wavelength_nm": 410, "reflectance_percent": 46}, "interband_ε2": {"0.5 eV": 65, "0.75 eV": 38, "1 eV": 30, "1.25 eV": 19, "1.5 eV": 17, "2 eV": 16, "3 eV": 11, "5 eV": 4.5}, "plasmonic_quality_−ε1/ε2_at_633_nm": 0.04, "colour_CIELAB": {"L*": 76, "a*": -3, "b*": 2, "C*": 4}, "sunlight_absorbed_by_an_opaque_piece_percent": 45, "daylight_through_a_10_nm_film_percent": 28, "width_of_hyperbolic_range_eV": 0.0, "absorption_of_a_small_sphere_in_water_um2_per_um3": {"400 to 700 nm": 20, "700 to 1350 nm": 7.0}, "mean_interband_ε2_from_800_to_2500_nm": 31}, "structure": {"cell": {"a": 3.46, "b": 4.81, "c": 10.354}, "sites": [["Sc", "2a", 0, 0, 0], ["Sc", "4j", 0.5, 0, 0.2836], ["Zn", "2c", 0.5, 0.5, 0]], "relaxed_in": "r²SCAN", "starting_structure": "a calculated one from the Alexandria database"}, "ground_state": {"method": "r²SCAN", "program": "dft", "energy_above_hull_meV_per_atom": 46, "magnetic_order": "none"}, "notes_on_the_results": {"notes": ["The free electrons' plasma energy is 2.88 eV (3.5 along a, 2.4 along b and 2.7 along c). The plasmon is given for light polarised along a, where the crystal conducts best. That polarisation's ε₁ first rises through zero at 1.42 eV, but with an ε₂ of 16 that is too damped to count as a plasmon. The lowest zero that is sharp, or has little loss, is the plasmon at 13.08 eV. By axis, the lowest plasmons are: none under 8 eV (a zero at 1.42 eV is too damped) along a, 5.58 eV (a zero at 0.21 eV is too damped) along b and none under 8 eV (a zero at 2.09 eV is too damped) along c.", "Up to 8 eV, the mean ε₂ of the transitions between bands has a local peak of 7.6 at 6.0 eV. For light polarised along a, the ε₂ of the transitions between bands is already over 1 at 0.3 eV, the lowest energy that is looked at, so no onset is given. A clear window, in which it stays under 1 just above the plasmon, is looked for only where the plasmon lies under 5 eV.", "At 633 nm, by axis, ε is −0.56 + 15i along a, 0.32 + 21i along b and −1.5 + 12i along c. Depending on the polarisation, it reflects 49% along a, 54% along b and 48% along c, a contrast of 7 points by the unrounded values.", "The absorption of a small sphere of it in water has no strong, clear peak between 0.5 and 5 eV, but rises to 85 μm² per μm³ by 5 eV. The sphere's plasmon needs ε₁ near −3.5 and a small ε₂.", "From 1.34 eV to 2.32 eV, ε₁ is negative for one polarisation and positive for another, and that is the widest of several such stretches. But to count as hyperbolic it has to be larger in size than ε₂ in both, and no such range is 0.05 eV wide. Within that stretch it comes nearest at 1.56 eV, where ε is 0.28 + 18i along a, 7.5 + 20i along b and −6.5 + 16i along c."]}, "run_times": {"this_property": ["r²SCAN single point with independent-particle optics (4 atoms, 648 k-points, 324-point k-mesh for the optics, 65 bands, k·p interpolation between the k-points): 48 s on 4 vCPUs (AMD EPYC)."]}}